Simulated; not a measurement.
{"formula": "MgSi0.25Ge0.75N2", "space_group": "Pna2_1", "property": "random alloy", "of": {"alloy": "MgSi1-xGexN2", "x": 0.75}, "method": {"name": "r²SCAN on a special quasirandom cell of 128 atoms, at 0 K and without the entropy of mixing; the gap is HSE06's without spin–orbit coupling, self-consistent on one k-point, plus what a dense mesh adds in the end members, and with degenerate band edges averaged", "program": "The DFT code, and icet 4.0 for the arrangement", "known_error": "In our tests on crystals other than halides to which it gave 4 to 6 eV, HSE06 missed 14 measured band gaps by 0.4 eV on average, nearly always too narrow, and 28 edges of absorption by as much, either way; in 15 alloys, mostly of tetrahedral semiconductors, its bowing was 0.2 eV off on average."}, "notes": ["The distances are means over each shared site's 4 nearest atoms.", "The formation energy is relative to hcp Mg, diamond Ge, diamond Si and N₂ molecules."], "structure": {"cell": {"a": 5.441, "b": 6.566, "c": 5.124}, "sites": [["Mg", "4a", 0.0849, 0.1232, 0], [{"Si": 0.25, "Ge": 0.75}, "4a", 0.0727, 0.6258, 0.0088], ["N", "4a", 0.057, 0.6038, 0.3652], ["N", "4a", 0.1028, 0.1468, 0.41]], "relaxed_in": "r²SCAN", "starting_structure": "one between the relaxed MgSiN2 and MgGeN2, both begun in the structure of MgSiN2, which is a calculated one from the Materials Project"}, "values": {"band_gap_eV": 4.54, "band_gap_with_spin_orbit_eV": 4.54, "gap_type": "direct", "valence_top_at": "Γ", "conduction_bottom_at": "Γ", "bowing_at_this_x_eV": 0.33, "end_members_gaps_in_this_structure_eV": {"MgSiN2": 5.53, "MgGeN2": 4.14}, "mixing_energy_meV_per_atom": 5.3, "interaction_parameter_eV_per_shared_site": 0.113, "formation_energy_eV_per_atom": -0.888, "density_g_per_cm3": 4.13, "volume_Å3_per_atom": 11.44, "volume_above_vegards_law_percent": 0.0, "mean_nearest_neighbour_distances_Å": {"Si–N": 1.76, "Ge–N": 1.86}}, "ground_state": {"method": "r²SCAN", "program": "dft", "energy_above_hull_meV_per_atom": 5}, "notes_on_the_results": {"notes": ["The bowing is of the gap at Γ, which is 5.98 eV in MgSiN2 and 4.14 in MgGeN2.", "The structure is the supercell's average, in MgSiN2's symmetry, and the atoms lie up to 0.11 Å from its sites. A learned potential took the relaxation's first steps, and DFT finished it."]}, "run_times": {"this_property": ["r²SCAN single point, 2 runs (16 atoms): 9 s (72 k-points, spin-polarised) and 10 s (240 k-points) on 4 vCPUs (AMD EPYC).", "r²SCAN relaxation (16 atoms, 72 k-points, 5 steps): 9 s on 4 vCPUs (AMD EPYC).", "r²SCAN single point with band energies (16 atoms, 72 k-points, bands at 93 k-points): 6 s on 16 vCPUs (AMD EPYC).", "r²SCAN single point with band energies (16 atoms, 72 k-points, bands at 15 k-points): 9 s on 4 vCPUs (AMD EPYC).", "The learned potential PET-MAD, first guess at the structure, which DFT may not use (16 atoms): 10 s on 4 vCPUs (Intel Xeon).", "r²SCAN single point, 4 runs (16 atoms): from 16 s (64 k-points) to 29 s (48 k-points, spin-polarised) on 4 vCPUs, summing to 91 s.", "r²SCAN relaxation (16 atoms, 48 k-points, 5 steps): 17 s on 4 vCPUs (Intel Xeon).", "r²SCAN relaxation (128 atoms, 2×2×2 k-mesh, 4 steps): 82 s on 16 vCPUs (Intel Xeon).", "r²SCAN single point with band energies, 4 runs (16 atoms): from 7 s (8 k-points, bands at 2 k-points) to 38 s (54 k-points, bands at 63 k-points) on 4 vCPUs (Intel Xeon), summing to 67 s.", "r²SCAN single point with band energies (128 atoms, 1 k-point, bands at 2 k-points): 38 s on 16 vCPUs (Intel Xeon).", "The learned potential PET-MAD, relaxations of the shaken end members, with the choice of their supercell (128 atoms): 37 s on 4 vCPUs (Intel Xeon).", "HSE06 single point with band energies, 4 runs (16 atoms, bands at 2 k-points): from 19 s (36 k-points) to 41 s (8 k-points) on 16 vCPUs (Intel Xeon), summing to 1.8 min.", "icet and the learned potential PET-MAD, search for a special quasirandom structure, and its relaxation to start DFT from (128 atoms): 46 s on 4 vCPUs (AMD EPYC).", "r²SCAN+SOC single point with band energies, 2 runs (16 atoms, 8 k-points, bands at 2 k-points): 15 to 21 s each on 4 vCPUs (Intel Xeon).", "HSE06 single point with unfolded bands (128 atoms, 1 k-point, bands at 2 k-points): 17 min on 16 vCPUs (Intel Xeon).", "Together these used 6.0 vCPU-hours.", "Its runs, timed or not, include those on its pure end members."]}}